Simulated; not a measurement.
{"formula": "AlPO4", "space_group": "P2_1", "property": "Seebeck coefficient against doping and temperature", "of": {"carriers": "electrons"}, "method": {"name": "Boltzmann equation at a constant relaxation time, on HSE06's bands with spin–orbit coupling, as our own script fitted them to its levels and r²SCAN's", "program": "The DFT code and BoltzTraP2 26.3.1", "known_error": "In our only tests with gaps over 1 eV in r²SCAN, on three oxides and TiCoSb, whose gaps reach 2.2 eV, it fell short of all 14 measured coefficients, typically by a third. Our checks add no k-points between the lines that a note describes, so a value can occasionally be off by several times what they show, above all where many bands cross near an edge, as in a supercell."}, "notes": ["Each mass is that of one parabolic band with as many electrons and the same conductivity or Seebeck coefficient.", "The values without an axis are for grains of all orientations side by side. In so low a symmetry the axes are the conductivity's principal ones, which are found anew at each doping and temperature.", "While one sign of carrier conducts, the coefficient depends on how the relaxation time changes with energy, and not on its length. The second set of values has scattering in proportion to the density of states, which in doped crystals missed measurements by more, nearly always falling short, and sometimes had the wrong sign.", "The highest power factor is sought among the dopings of 10¹⁷ to 10²¹ per cm³ that give the coefficient the carriers' own sign, and leave the Fermi level within 0.5 eV of the gap.", "Doping only moves the Fermi level in the static crystal's bands, which is crude at 10²¹ per cm³. Phonon drag and polarons are left out, and whether the crystal can be so doped or so heated isn't calculated.", "The remaining notes are on the crystal's structure and ground state.", "A real form can lie above another if it is made at high pressure or temperature. DFT can also misrank two forms, as r²SCAN puts rutile above anatase, and hcp Co above bcc.", "The gap in r²SCAN is typically 20 to 30% too narrow, by our tests."], "caution": "The crystal's structure or ground state is in some doubt; see the notes after the results.", "structure": {"cell": {"a": 4.982, "b": 8.299, "c": 5.09, "beta": 119.03}, "sites": [["Al", "2a", 0.0743, 0, 0.3319], ["P", "2a", 0.2536, 0.6258, 0.3234], ["O", "2a", 0.0687, 0.5162, 0.418], ["O", "2a", 0.1501, 0.7994, 0.308], ["O", "2a", 0.203, 0.5718, 1.0158], ["O", "2a", 0.4049, 0.1149, 0.4502]], "relaxed_in": "r²SCAN", "starting_structure": "a calculated one from the Materials Project"}, "values": {"net_doping_per_cm3": [1e+18, 1e+19, 1e+20, 1e+21], "seebeck_coefficient_microvolt_per_K": {"300 K": [-419, -227, -76, null], "600 K": [-509, -313, -135, null], "900 K": [-562, -365, -179, null]}, "seebeck_coefficient_with_scattering_by_density_of_states_microvolt_per_K": {"300 K": [-375, -186, -51, null], "600 K": [-463, -268, -99, null], "900 K": [-515, -318, -137, null]}, "seebeck_coefficient_by_axis_microvolt_per_K": {"best conducting": {"300 K": [null, null, null, null], "600 K": [null, null, -135, null], "900 K": [null, null, -178, null]}, "second": {"300 K": [null, null, null, null], "600 K": [null, null, -135, null], "900 K": [-562, -365, -178, null]}, "third": {"300 K": [-418, -227, -76, null], "600 K": [-509, -313, -135, null], "900 K": [-562, -365, -179, null]}}, "conductivity_over_relaxation_time_1e18_per_ohm_m_s": {"300 K": [null, null, 4.9, null], "600 K": [null, null, 4.8, null], "900 K": [0.048, 0.48, 4.7, null]}, "conductivity_over_relaxation_time_by_axis_1e18_per_ohm_m_s": {"best conducting": {"300 K": [null, null, null, null], "600 K": [null, null, 4.8, null], "900 K": [null, null, 4.8, null]}, "second": {"300 K": [null, null, 4.9, null], "600 K": [null, null, 4.8, null], "900 K": [0.048, 0.48, 4.7, null]}, "third": {"300 K": [0.05, 0.49, 4.8, null], "600 K": [0.049, 0.48, 4.8, null], "900 K": [0.048, 0.48, 4.7, null]}}, "fermi_level_above_the_conduction_band_bottom_eV": {"300 K": [-0.06, 0.01, 0.13, null], "600 K": [-0.18, -0.05, 0.12, null], "900 K": [-0.31, -0.13, 0.09, null]}, "conductivity_mass_in_electron_masses": {"300 K": [null, null, 0.58, null], "600 K": [null, null, 0.59, null], "900 K": [0.59, 0.59, 0.6, null]}, "seebeck_mass_in_electron_masses": {"300 K": [0.56, 0.56, 0.56, null], "600 K": [0.56, 0.56, 0.57, null], "900 K": [0.57, 0.57, 0.57, null]}, "highest_power_factor_over_relaxation_time_1e10_W_per_m_K2_s": {"300 K": null, "600 K": null, "900 K": 16}, "doping_at_that_power_factor_per_cm3": {"300 K": null, "600 K": null, "900 K": 2e+20}, "seebeck_coefficient_at_that_power_factor_microvolt_per_K": {"300 K": null, "600 K": null, "900 K": -131}, "gap_of_these_bands_eV": 7.43}, "ground_state": {"method": "r²SCAN", "program": "dft", "energy_above_hull_meV_per_atom": 10, "magnetic_order": "none"}, "notes_on_the_results": {"notes": ["The bands are r²SCAN's, corrected by a fit to HSE06's own levels at 62 k-points. Near the edges the fit misses a point that is left out of it by about 1 meV, on average.", "The bands have a gap of 7.43 eV, against a gap of 6.29 eV in r²SCAN with spin–orbit coupling.", "Within 0.3 eV of their bottom, the conduction bands have minima at Γ (one valley).", "The sums count the calculated bands' states within 1.2 eV of the band edges, with BoltzTraP2's limit on the Fermi function's argument (fd._FD_XMAX) set to 60. For the second set, our script finds the mean squared velocity at each energy in bins of 0.005 meV, on up to eight randomly shifted k-meshes.", "BoltzTraP2 interpolated the bands from 914 k-points that symmetry leaves distinct, and misses further points near the edges by about 1 meV. The crystal's lattice planes lie up to 8.3 Å apart, so each k-point near a band edge was put on a line of 12 across the zone, at right angles to those planes. As a check, the sums were repeated with lines of half as many, and with a Fourier series that is smoother from one line to the next, each time with other random shifts. That changes the given tables of Seebeck coefficients and conductivities by 5% or less, with a coefficient's size taken as at least 86 μV/K and at most 500. Any that it changes by over 5%, or doesn't give, is null, as is an axis's coefficient wherever its conductivity is. So is any mass or power factor that rests on one, or itself changes by over 10%, or whose best doping isn't settled.", "A Seebeck coefficient is also null where the Fermi level would lie over 0.5 eV beyond the gap, which wasn't calculated.", "The remaining notes are on the crystal's structure and ground state.", "The crystal lies 10 meV per atom above another structure of this formula, a measured one (COD 9010367) in space group P3_121."]}, "run_times": {"this_property": ["r²SCAN+SOC single point with band energies, 4 runs (12 atoms, 48 k-points): from 7 s (bands at 35 k-points) to 27 s (bands at 211 k-points) on 16 vCPUs, summing to 78 s.", "Gaussian-process model of a hybrid's correction to the bands, 3 runs: 3 to 4 s each on 4 vCPUs, summing to 10 s.", "HSE06+SOC single point with band energies, 2 runs (12 atoms, 32 k-points, light settings): 45 s (bands at 20 k-points) and 2.7 min (bands at 26 k-points) on 16 vCPUs.", "r²SCAN+SOC single point with band energies, 3 runs (12 atoms, 48 k-points): from 44 s (bands at 210 k-points) to 86 s (bands at 211 k-points) on 16 vCPUs (Intel Xeon), summing to 3.3 min.", "BoltzTraP2, band interpolation and Boltzmann transport, 3 runs (12 atoms, 16 bands): from 38 s (523 irreducible k-points) to 55 s (914 irreducible k-points) on 4 vCPUs, summing to 2.3 min.", "BoltzTraP2, band interpolation and search for valleys (12 atoms, 16 bands, 288 irreducible k-points): 3 s on 4 vCPUs (AMD EPYC).", "Together these used 2.3 vCPU-hours."]}}